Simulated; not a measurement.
{"formula": "KNiFe2Cl8", "space_group": "C2/m", "property": "relaxed structure and formation energy", "method": {"name": "r²SCAN+U+rVV10 (U = 2.4 eV on Ni and 2.5 eV on Fe)", "program": "dft", "known_error": "On oxides and halides with a U in our tests, it missed measured formation enthalpies by 0.03 eV per atom and volumes by 2% on average. Its competing phases and elements may have used any of our builds. Put on one zero, their energies agreed within 0.13 meV per atom in nine of ten, but about one magnetic run in fifty ended in another state."}, "notes": ["A learned potential took the relaxation's first steps, and DFT finished it. No distortion of lower symmetry was looked for, except any that an order of spins or orbitals brings, so the crystal may be unstable against one.", "The hull is built from a list of measured and predicted phases of these elements, in the same method. Most of those were relaxed by a learned potential and then loosely by DFT, which in a few left the potential's cell as it was.", "The energies of the metals with a U, and of O₂, F₂ and Cl₂, each have a shift that is fitted to measured formation enthalpies.", "The states at the Fermi level are averaged over about 0.1 eV.", "A label such as Cl1 counts that element's sites, in the structure's order.", "The formation energy is relative to bcc K, Ni's fitted energy, Fe's fitted energy and Cl₂'s fitted energy.", "Our list of phases has no other structure of this formula, so none was compared.", "r²SCAN+U+rVV10 can choose the wrong magnetic order, or give one to a crystal that really has none."], "caution": "Some of these results are doubtful; see the notes after them.", "structure": {"cell": {"a": 10.027, "b": 6.952, "c": 8.737, "beta": 98.14}, "sites": [["K", "2a", 0, 0, 0], ["Ni", "2c", 0, 0, 0.5], ["Fe", "4i", 0.3873, 0, 0.7131], ["Cl", "4i", 0.2361, 0, 0.4947], ["Cl", "4i", 0.3126, 0, 0.94], ["Cl", "8j", 0.0274, 0.2419, 0.7012]], "relaxed_in": "r²SCAN+U+rVV10 (U = 2.4 eV on Ni and 2.5 eV on Fe)", "before_relaxation": {"source": "a calculated one from the Alexandria database", "space_group": "C2/m", "cell": {"a": 10.256, "b": 7.085, "c": 9.109, "beta": 95.89}, "sites": [["K", "2a", 0, 0, 0], ["Ni", "2c", 0, 0, 0.5], ["Fe", "4i", 0.3797, 0, 0.7088], ["Cl", "4i", 0.2331, 0, 0.5099], ["Cl", "4i", 0.3051, 0, 0.9274], ["Cl", "8j", 0.0097, 0.2428, 0.6966]]}}, "values": {"formation_energy_eV_per_atom": -1.215, "energy_above_hull_meV_per_atom": 95, "band_gap_eV": 0.0, "states_at_fermi_level_per_eV_per_atom": 0.62, "unenhanced_sommerfeld_coefficient_mJ_per_K2_per_mol_of_atoms": 1.45, "density_g_per_cm3": 2.72, "volume_Å3_per_atom": 25.12, "magnetic_order": "ferrimagnetic", "kind_of_order_is_decided_in_this_method": false, "net_moment_μB_per_formula_unit": 7.0, "dimensions_of_bonding": 3, "is_polar": false, "nearest_neighbours_Å": {"Fe–Cl": 2.22, "Ni–Cl": 2.37, "K–Cl": 3.15}, "neighbours": {"K": "6 Cl (4 at 3.15 and 2 at 3.25 Å)", "Ni": "6 Cl (2 at 2.37 and 4 at 2.42 Å) [NiCl₆ octahedron]", "Fe": "4 Cl (1 at 2.22, 1 at 2.26 and 2 at 2.29 Å) [FeCl₄ tetrahedron, angles 103 to 119°]", "Cl1": "1 Fe at 2.26 Å and 1 Ni at 2.37 Å (Fe–Cl–Ni 122°)", "Cl2": "1 Fe at 2.22 Å and 1 K at 3.25 Å", "Cl3": "1 Fe at 2.29 Å, 1 Ni at 2.42 Å (Fe–Cl–Ni 125°) and 1 K at 3.15 Å"}, "lowest_mixture_of_other_formulas": [{"formula": "KFeCl4", "space_group": "P2_1/c", "share_of_atoms": 0.5, "formation_energy_eV_per_atom": -1.492, "structure_is_from": "the Materials Project"}, {"formula": "FeCl2", "space_group": "C2/m", "share_of_atoms": 0.25, "formation_energy_eV_per_atom": -1.217, "structure_is_from": "the Materials Project"}, {"formula": "NiCl2", "space_group": "R-3m", "share_of_atoms": 0.25, "formation_energy_eV_per_atom": -1.039, "structure_is_from": "the Materials Project"}], "energy_above_that_mixture_meV_per_atom": 95}, "notes_on_the_results": {"notes": ["Through its 6 Cl, Ni shares corners with 6 Fe. Through its 4 Cl, Fe shares corners with 3 Ni. That count leaves out K.", "The magnetic order is undecided, since the lowest states are too close to rank with confidence.", "Occupations of the d shells' natural orbitals, out of 1 for each spin, with U = 2.5 eV on Fe and 2.4 eV on Ni: Ni, majority 1.00 × 3, 0.99 × 2 and minority 1.00 × 3, 0.18, 0.17; Fe, majority 1.00 × 4, 0.99 and minority 0.62, 0.15, 0.14, 0.13, 0.07.", "The electrons with a U may settle in several states, and this is the lowest that a search found in this cell.", "Its Fermi level lies about 0.2 eV above a gap of about 1.1 eV, with 1 electron between them for every 12 atoms, and about 0.2 eV below a gap of about 1.5 eV, with 1 hole between them for every 12 atoms.", "The crystal comes out as a metal with its U, which suits insulators: a U favours moments, and an order of charges or orbitals that would open a gap can be missed."]}, "run_times": {"relaxation_and_ground_state": ["The learned potential PET-OMat, first guess at the structure, which DFT may not use (12 atoms): 9 s on 4 vCPUs (AMD EPYC).", "r²SCAN+U+rVV10 single point, 6 runs (12 atoms): from 12 s (18 k-points, spin-polarised, light settings) to 31 s (36 k-points, spin-polarised) on 4 vCPUs (Intel Xeon), summing to 2.0 min.", "r²SCAN+U+rVV10 single point, 19 runs (spin-polarised): from 8 s (12 atoms, 72 k-points, light settings) to 73 s (24 atoms, 36 k-points, light settings) on 16 vCPUs (Intel Xeon), summing to 7.8 min.", "r²SCAN+U+rVV10 search for the lowest filling of the orbitals, 2 runs (12 atoms, 9 k-points, spin-polarised, light settings): 30 s to 2.1 min each on 4 vCPUs (Intel Xeon).", "r²SCAN+U+rVV10 relaxation, 4 runs (spin-polarised): from 24 s (12 atoms, 147 k-points, 2 steps) to 72 s (24 atoms, 72 k-points, 4 steps) on 16 vCPUs (Intel Xeon), summing to 3.1 min.", "r²SCAN+U+rVV10 single point, 3 runs (spin-polarised, light settings): from 2.2 min (12 atoms, 72 k-points) to 9.6 min (24 atoms, 36 k-points) on 16 vCPUs (Intel Xeon), summing to 20 min.", "r²SCAN+U+rVV10 single point with band energies, 2 runs (12 atoms, 384 k-points, spin-polarised): 40 s (bands at 32 k-points) and 44 s (bands at 232 k-points) on 16 vCPUs (Intel Xeon).", "Together these used 8.9 vCPU-hours."]}}